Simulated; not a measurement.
{"formula": "Y3Al4Ge2", "space_group": "C2/m", "property": "electric field gradients and quadrupole couplings", "method": {"name": "r²SCAN", "program": "dft", "known_error": "In our tests on 74 crystals, 83 quadrupole couplings of various elements lay typically 10% from the measured ones, and within 25% four times in five, though small ones can be far off."}, "notes": ["The gradients are for atoms at rest. Vzz is the tensor's principal value of largest size. A coupling is the size of eQVzz/h, for the isotope's tabulated quadrupole moment Q (Stone, IAEA, INDC(NDS)-0833, 2021). A site's number counts its element's sites in the structure's order."], "caution": "Some of these results are doubtful; see the notes after them.", "values": {"sites": {"Y1": {"Vzz_1e21_V_per_m2": -2.47, "asymmetry": 0.04}, "Y2": {"Vzz_1e21_V_per_m2": 1.64, "asymmetry": 0.19}, "Al1": {"Vzz_1e21_V_per_m2": 0.9, "asymmetry": 0.8, "Vzz_axis": "along b", "isotope": "27Al", "quadrupole_coupling_size_MHz": 3.2, "highest_NQR_line_MHz": 0.875}, "Al2": {"Vzz_1e21_V_per_m2": -1.11, "asymmetry": 0.23, "Vzz_axis": "along b", "isotope": "27Al", "quadrupole_coupling_size_MHz": 3.94, "highest_NQR_line_MHz": 1.17}, "Ge": {"Vzz_1e21_V_per_m2": -1.78, "asymmetry": 0.23, "isotope": "73Ge", "quadrupole_coupling_size_MHz": 8.44, "highest_NQR_line_MHz": 1.4}}}, "structure": {"cell": {"a": 10.986, "b": 4.239, "c": 8.431, "beta": 103.43}, "sites": [["Y", "2a", 0, 0, 0], ["Y", "4i", 0.3321, 0, 0.3357], ["Al", "4i", 0.0472, 0, 0.3812], ["Al", "4i", 0.2713, 0, 0.9376], ["Ge", "4i", 0.3861, 0, 0.7197]], "relaxed_in": "r²SCAN", "starting_structure": "a calculated one from the Alexandria database"}, "ground_state": {"method": "r²SCAN", "program": "dft", "energy_above_hull_meV_per_atom": 59, "magnetic_order": "none"}, "notes_on_the_results": {"notes": ["By Löwdin's projections, Al1's p orbital along the axis of Vzz holds 0.69 electrons, and the two across it 0.82 each on average; Al2's p orbital along the axis of Vzz holds 0.81 electrons, and the two across it 0.80 each on average. These counts move charge from anions to cations, so they compare only between sites with like neighbours, and to about 0.03 electron. In our tests an imbalance of under 0.2 electron followed the gradient poorly.", "At Y1, Y2 and Ge, a coarser mesh of k-points may change the gradient by up to a quarter, or by 0.04 × 10²¹ V/m² where it is small.", "The remaining notes are on the crystal's structure and ground state.", "Another structure of this formula, one from Alexandria in space group P-62m, lies 21 meV per atom below the crystal."]}, "run_times": {"this_property": ["r²SCAN single point with electric field gradients, 2 runs (9 atoms): 10 s (1,176 k-points) and 32 s (2,430 k-points) on 16 vCPUs.", "r²SCAN single point (9 atoms, 480 k-points): 7 s on 16 vCPUs (AMD EPYC).", "Together these used 13 vCPU-minutes."]}}